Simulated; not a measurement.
{"material": "amorphous Hf₆₀Zr₄₀ oxide", "family": "amorphous high-κ oxides", "design": {"base": "Hf", "second": "Zr", "second_percent": 40, "third": null, "third_percent": 0, "fourth": null, "fourth_percent": 0, "nitrogen": 0}, "nominal_atomic_percent": {"Hf": 20.0, "O": 66.67, "Zr": 13.33}, "method": "One cell of this glass, which learned potentials quenched from the melt and DFT then relaxed. One cell's values scatter about the glass's. Springs kept the hot anions from pairing. So fast a quench leaves more disorder than a real glass has, and the composition may really crystallise or unmix. VASP then calculated the cells in r²SCAN+rVV10 at one k-point, without spin. A cell counts as relaxed if no force is over 0.15 eV/Å. A learned potential proposes how the ions follow a strain or a field, and directions in which it slides are pinned. That can leave one cell's modulus a fifth too high. The moduli are Voigt's averages, an upper bound. Neighbours are counted within 1.32 times the cation's usual distance to its three nearest anions, and their means are over the cations. The mean bond length averages each kind of bond's median. The formation energy is from the elements' crystals and molecules, whose runs had their own cutoff and k-meshes, with no correction. The electrons' responses are plain r²SCAN's. The spectrum is of independent electrons on a finer mesh, with the empty bands raised by HSE06's shift. Tauc's line is fitted where α is 30,000 to 200,000 per cm, and no gap is given where it ends well below the cells' lowest transitions. The index is at 633 nm, from ε∞ in a finite field, with that spectrum's dispersion.", "check_against_measurements": {"summary": "Against measurements on dense films and bulk glasses of oxides and oxynitrides, this method's mean error, and its root-mean-square error in a change, were: density 1% low and 5% (45 cases); Young's modulus 18% low and 21% (29 cases); index 1% high and 3% (34 cases); dielectric constant κ 3% low and 37% (76 cases); Tauc gap 13% low and 23% (31 cases, and 1 with no value). Over amorphous materials of all sorts, they were 1% high and 2% for 50 bond lengths, and 1% high and 13% for 53 coordination numbers. No formation energy or thermal conductivity was compared.", "properties": {"density": {"bar": "met", "least_change_taken_as_resolved": "12%"}, "Young's modulus": {"bar": "missed, with an error in a change of 21% (23% among films), against a bar of 11% and 64% for predicting no change", "least_change_taken_as_resolved": "26%"}, "refractive index": {"bar": "missed, with an error in a change of 4.1% among films, against a bar of 3.5% and 19% for predicting no change", "least_change_taken_as_resolved": "7%"}, "dielectric constant κ": {"bar": "missed, with an error in a change of 37% (45% among films), against a bar of 15% and 90% for predicting no change", "least_change_taken_as_resolved": "57%"}, "Tauc gap": {"bar": "missed, with an error in a change of 23%, against a bar of 9% and 39% for predicting no change", "least_change_taken_as_resolved": "26%"}, "mean bond length": {"bar": "missed, with an error in a change of 2.7% among films, against a bar of 2% and 22% for predicting no change", "least_change_taken_as_resolved": "4%"}, "mean coordination number": {"bar": "missed, with an error in a change of 13% (15% among films), against a bar of 10% and 69% for predicting no change", "least_change_taken_as_resolved": "17%"}}}, "known_limit": "In the comparison with measurements, five of nine films with much La or Zr had a calculated κ of 1.6 to 1.8 times the measured one, though two of LaLuO₃ had a third too little. So a rise in κ that comes from adding either may not be real.", "atoms_in_the_cell": {"Hf": 20, "O": 68, "Zr": 14}, "density_g_per_cm3": 7.793, "youngs_modulus_gpa": 158.491, "mean_coordination": 6.559, "mean_bond_length_angstrom": 2.119, "formation_energy_ev_per_atom": -3.687, "bulk_modulus_gpa": 149.242, "shear_modulus_gpa": 59.898, "failures": [], "structure_from_the_learned_potential": {"cubic_cell_side_angstrom": 10.847, "positions_angstrom": {"Hf": [[1.094, 7.478, 4.631], [10.515, 3.733, 10.268], [6.043, 2.223, 6.897], [10.811, 7.312, 1.592], [8.425, 4.285, 7.597], [2.874, 4.391, 10.607], [3.181, 2.155, 2.592], [4.742, 7.722, 5.071], [7.207, 9.666, 6.116], [3.956, 0.996, 10.25], [7.687, 1.246, 0.813], [4.131, 6.553, 8.067], [8.814, 1.234, 8.586], [9.213, 9.854, 3.266], [4.203, 10.428, 7.476], [6.171, 4.076, 10.102], [1.091, 1.574, 8.301], [8.563, 6.767, 4.808], [6.783, 6.97, 2.088], [8.5, 6.312, 10.168]], "O": [[10.314, 6.343, 3.822], [0.513, 7.237, 6.549], [4.922, 1.348, 8.423], [8.249, 2.113, 6.703], [10.332, 7.361, 10.43], [4.207, 3.982, 3.519], [3.703, 6.09, 0.853], [6.745, 3.036, 0.94], [10.364, 0.563, 3.911], [4.018, 8.352, 6.855], [4.43, 4.846, 9.248], [9.285, 8.673, 5.272], [4.908, 1.242, 2.703], [7.521, 5.308, 3.518], [4.186, 9.767, 9.749], [5.271, 6.433, 3.392], [8.856, 6.412, 1.4], [5.483, 9.348, 4.182], [2.464, 0.986, 0.891], [0.128, 0.581, 6.702], [6.64, 5.612, 0.615], [1.813, 2.72, 4.066], [0.319, 8.715, 3.07], [10.555, 0.301, 9.218], [5.829, 8.431, 1.071], [8.961, 5.539, 6.237], [4.459, 3.12, 6.017], [7.968, 10.808, 4.62], [5.824, 0.344, 6.212], [6.155, 9.522, 7.931], [1.667, 2.626, 6.688], [2.631, 7.327, 9.215], [6.634, 4.245, 6.628], [3.639, 9.512, 1.646], [2.603, 0.42, 8.733], [2.346, 0.336, 3.339], [9.284, 1.952, 10.668], [8.693, 10.213, 7.427], [1.092, 5.275, 10.264], [10.381, 4.012, 1.564], [10.068, 2.896, 8.384], [1.641, 8.363, 0.708], [1.346, 6.133, 2.289], [1.171, 9.445, 5.339], [5.187, 7.476, 9.522], [2.322, 5.402, 7.599], [7.142, 2.688, 8.851], [6.799, 7.642, 5.697], [8.594, 4.319, 10.648], [7.987, 10.748, 9.975], [0.149, 8.682, 8.556], [1.886, 5.328, 4.606], [1.577, 2.837, 9.843], [10.183, 9.757, 1.148], [5.756, 0.332, 0.266], [3.088, 0.303, 6.058], [4.473, 5.814, 5.997], [8.003, 8.244, 9.912], [9.925, 3.515, 4.411], [4.344, 2.911, 10.826], [9.871, 5.429, 8.8], [8.473, 2.209, 2.509], [7.604, 10.5, 2.066], [3.016, 7.537, 3.977], [2.391, 3.896, 1.727], [8.069, 8.084, 3.133], [7.214, 5.425, 8.827], [6.76, 2.686, 4.604]], "Zr": [[8.678, 1.922, 4.558], [9.752, 9.427, 10.057], [10.577, 9.4, 6.732], [0.518, 4.282, 3.342], [6.286, 9.376, 9.885], [1.682, 10.119, 1.785], [1.45, 0.846, 5.127], [2.754, 4.159, 6.053], [3.654, 8.057, 0.066], [0.771, 6.669, 8.575], [5.833, 4.431, 4.747], [8.295, 4.143, 1.844], [3.323, 5.705, 2.814], [5.475, 10.247, 2.411]]}}, "structure_relaxed_by_dft": {"cubic_cell_side_angstrom": 10.814, "positions_angstrom": {"Hf": [[1.093, 7.46, 4.606], [10.472, 3.71, 10.256], [6.009, 2.212, 6.892], [10.762, 7.282, 1.585], [8.411, 4.251, 7.571], [2.857, 4.393, 10.564], [3.196, 2.174, 2.585], [4.725, 7.694, 5.053], [7.176, 9.622, 6.084], [3.942, 1.001, 10.228], [7.666, 1.226, 0.806], [4.112, 6.532, 8.041], [8.785, 1.218, 8.546], [9.188, 9.818, 3.24], [4.179, 10.39, 7.464], [6.151, 4.059, 10.082], [1.078, 1.574, 8.281], [8.54, 6.733, 4.793], [6.769, 6.94, 2.074], [8.466, 6.287, 10.12]], "O": [[10.29, 6.314, 3.794], [0.505, 7.206, 6.518], [4.893, 1.366, 8.412], [8.226, 2.113, 6.678], [10.29, 7.336, 10.393], [4.205, 3.966, 3.503], [3.688, 6.078, 0.84], [6.733, 3.016, 0.947], [10.353, 0.552, 3.899], [3.998, 8.327, 6.836], [4.411, 4.82, 9.209], [9.249, 8.635, 5.256], [4.917, 1.248, 2.698], [7.5, 5.307, 3.509], [4.167, 9.743, 9.724], [5.259, 6.42, 3.384], [8.816, 6.38, 1.385], [5.498, 9.328, 4.207], [2.453, 1.005, 0.89], [0.107, 0.592, 6.682], [6.598, 5.595, 0.603], [1.828, 2.744, 4.075], [0.306, 8.689, 3.057], [10.53, 0.293, 9.189], [5.804, 8.405, 1.07], [8.956, 5.498, 6.209], [4.445, 3.102, 5.99], [7.947, 10.774, 4.6], [5.809, 0.344, 6.205], [6.136, 9.487, 7.899], [1.668, 2.607, 6.667], [2.616, 7.301, 9.198], [6.608, 4.217, 6.618], [3.616, 9.493, 1.656], [2.596, 0.418, 8.71], [2.354, 0.371, 3.328], [9.272, 1.937, 10.636], [8.667, 10.175, 7.4], [1.066, 5.271, 10.27], [10.349, 3.993, 1.559], [10.042, 2.878, 8.357], [1.609, 8.366, 0.702], [1.357, 6.145, 2.281], [1.172, 9.421, 5.317], [5.166, 7.451, 9.488], [2.301, 5.367, 7.59], [7.128, 2.663, 8.834], [6.781, 7.585, 5.675], [8.556, 4.3, 10.626], [7.962, 10.709, 9.934], [0.166, 8.653, 8.525], [1.889, 5.339, 4.591], [1.576, 2.84, 9.815], [10.127, 9.749, 1.151], [5.734, 0.333, 0.269], [3.085, 0.295, 6.038], [4.454, 5.795, 5.987], [7.978, 8.214, 9.865], [9.887, 3.514, 4.364], [4.325, 2.916, 0.022], [9.833, 5.4, 8.769], [8.468, 2.163, 2.492], [7.567, 10.447, 2.054], [3.017, 7.534, 3.954], [2.371, 3.902, 1.729], [8.067, 8.056, 3.108], [7.184, 5.388, 8.794], [6.76, 2.696, 4.557]], "Zr": [[8.662, 1.907, 4.55], [9.73, 9.394, 10.02], [10.544, 9.37, 6.705], [0.534, 4.282, 3.323], [6.266, 9.337, 9.855], [1.65, 10.116, 1.792], [1.448, 0.857, 5.114], [2.744, 4.141, 6.021], [3.63, 8.046, 0.071], [0.764, 6.638, 8.551], [5.825, 4.415, 4.738], [8.27, 4.108, 1.859], [3.321, 5.697, 2.797], [5.454, 10.216, 2.417]]}}, "run_times": ["melt and quench on the learned potential PET-MAD-S 1.6 (with VASP's single points, to correct its pressure), 6 runs (99 to 102 atoms): 3,705 to 4,914 s each on 4 vCPUs (Intel Xeon).", "r²SCAN+rVV10 relaxation in VASP, 6 runs (99 to 102 atoms): 340 to 834 s each on 16 vCPUs (AMD EPYC).", "r²SCAN response to a field in VASP, 4 runs (99 to 102 atoms): 1,452 to 2,367 s each on 16 vCPUs (AMD EPYC).", "r²SCAN+rVV10 force constants in VASP, 4 runs (99 to 102 atoms): 559 to 889 s each on 16 vCPUs (AMD EPYC, Intel Xeon).", "r²SCAN+rVV10 elastic constants in VASP, 6 runs (99 to 102 atoms): 806 to 1,573 s each on 16 vCPUs (AMD EPYC, Intel Xeon).", "HSE06 levels in VASP, 4 runs (99 to 102 atoms): 200 to 443 s each on 16 vCPUs (AMD EPYC, Intel Xeon).", "r²SCAN optical spectrum in VASP, 4 runs (99 to 102 atoms): 737 to 1,005 s each on 16 vCPUs (AMD EPYC, Intel Xeon)."]}